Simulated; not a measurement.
{"formula": "HfTaGa6", "space_group": "P4/mmm", "property": "orbital make-up of the electronic states", "method": {"name": "r²SCAN, with Löwdin's projections of the states", "program": "our DFT code", "known_error": "In our tests on 61 crystals, our DFT code and VASP agreed within 0.05 eV on a centre and 1 point on a share nine times in ten, but another choice of orbitals often changes a share by 10 to 60% of itself, and typically moves a centre by 0.1 eV, or by 0.3 for an early metal's d and 0.7 for a metal's p."}, "notes": ["Our DFT code projects the states on free atoms' orbitals, made orthogonal by Löwdin's method, and our own script averages over energy, so counts and shares are approximate.", "A shell's centre is the mean energy of the middle 80% of its filled states, over all its element's atoms, and its marks are the means around their 10% and 90% points. Its count includes its share of the bonds, so a formally empty shell has one too.", "Energies are from the Fermi level, and states are counted down to −17 eV. A shell may have gaps between its marks, so its centre is a mean and needn't be a level. Weight in a distant band can pull a mark far out, and the centre too.", "Densities of states are of both spins, and are converged to about 5%, except beside narrow peaks and in dips. Those at the Fermi level are averaged over about 0.1 eV, so beside a steep edge they take in its tail.", "The rest of the states lies in shells that aren't named, such as most elements' outer s, or in no orbital, as between the atoms. Most metals' empty p shells aren't projected on, so their neighbours' counts and shares take in part of that weight.", "These states are calculated without spin–orbit coupling, which would split Hf 5d and Ta 5d."], "values": {"filled_shells": {"Hf 5d": {"electrons_per_atom": 3.4, "centre_eV": -2.64, "lower_mark_eV": -7.0, "upper_mark_eV": -0.7}, "Ta 5d": {"electrons_per_atom": 4.3, "centre_eV": -2.67, "lower_mark_eV": -6.7, "upper_mark_eV": -0.7}, "Ga 4s": {"electrons_per_atom": 1.0, "centre_eV": -6.84, "lower_mark_eV": -10.7, "upper_mark_eV": -2.8}, "Ga 4p": {"electrons_per_atom": 2.0, "centre_eV": -4.27, "lower_mark_eV": -9.4, "upper_mark_eV": -1.3}}, "states_at_the_fermi_level_per_eV_per_atom": 0.15, "mean_states_per_eV_per_atom_in_ranges_from_the_fermi_level": {"−1.5 to 0 eV": 0.34, "−0.3 to 0 eV": 0.16, "0 to 0.3 eV": 0.15, "0 to 1.5 eV": 0.35}, "shares_at_the_fermi_level_percent": {"Ta 5d": 33, "Ga 4p": 32, "Hf 5d": 30, "Ga 4s": 4, "the rest": 2}, "states_at_the_fermi_level_per_eV_per_atom_of_its_element": {"Hf 5d": 0.36, "Ta 5d": 0.4, "Ga 4s": 0.008, "Ga 4p": 0.063}}, "structure": {"cell": {"a": 3.815, "c": 8.868}, "sites": [["Hf", "1a", 0, 0, 0], ["Ta", "1d", 0.5, 0.5, 0.5], ["Ga", "1b", 0, 0, 0.5], ["Ga", "1c", 0.5, 0.5, 0], ["Ga", "4i", 0, 0.5, 0.2544]], "relaxed_in": "r²SCAN", "starting_structure": "a calculated one, made by putting other elements into a structure from the Materials Project or the Crystallography Open Database and relaxing it with the learned potential PET-OMat"}, "ground_state": {"method": "r²SCAN", "program": "our DFT code", "energy_above_hull_meV_per_atom": 0, "magnetic_order": "none"}, "notes_on_the_results": {"notes": ["Within 1.5 eV of the Fermi level the density of states, per eV and atom and averaged over about 0.1 eV, is highest (0.58) at +1.15 eV. Within 1.5 eV of the Fermi level it is lowest (0.15) at +0.10 eV."]}, "run_times": {"this_property": ["Our DFT code, r²SCAN single point with density of states (8 atoms, 324 k-points, 2,312-point k-mesh for the density of states): 16 s on 16 vCPUs (AMD EPYC)."]}}